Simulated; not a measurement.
{"formula": "Hf2NbGe6", "space_group": "C222", "property": "electric field gradients and quadrupole couplings", "method": {"name": "r²SCAN", "program": "dft", "known_error": "In our tests on 74 crystals, 83 quadrupole couplings of various elements lay typically 10% from the measured ones, and within 25% four times in five, though small ones can be far off."}, "notes": ["The gradients are for atoms at rest. Vzz is the tensor's principal value of largest size. A coupling is the size of eQVzz/h, for the isotope's tabulated quadrupole moment Q (Stone, IAEA, INDC(NDS)-0833, 2021). A site's number counts its element's sites in the structure's order.", "Spin–orbit coupling is left out, which can move the gradients at and beside Hf. In our tests it moved some heavy elements' by next to nothing, and Bi's in Bi₂Se₃ by over half."], "caution": "Some of these results are doubtful; see the notes after them.", "structure": {"cell": {"a": 5.046, "b": 8.781, "c": 6.929}, "sites": [["Hf", "4k", 0.25, 0.25, 0.6655], ["Nb", "2a", 0, 0, 0], ["Ge", "4g", 0, 0.3339, 0], ["Ge", "8l", 0.2443, 0.4197, 0.3294]], "relaxed_in": "r²SCAN", "starting_structure": "a calculated one from the Alexandria database"}, "values": {"sites": {"Hf": {"Vzz_1e21_V_per_m2": 4.06, "asymmetry": 0.8, "isotope": "177Hf", "quadrupole_coupling_size_MHz": 331, "highest_NQR_line_MHz": 66.0}, "Nb": {"Vzz_1e21_V_per_m2": -2.75, "asymmetry": 0.07, "Vzz_axis": "along c", "isotope": "93Nb", "quadrupole_coupling_size_MHz": 21.3, "highest_NQR_line_MHz": 3.55}, "Ge1": {"Vzz_1e21_V_per_m2": -10.1, "asymmetry": 0.47, "isotope": "73Ge", "quadrupole_coupling_size_MHz": 48.0, "highest_NQR_line_MHz": 7.85}, "Ge2": {"Vzz_1e21_V_per_m2": -8.73, "asymmetry": 0.66, "isotope": "73Ge", "quadrupole_coupling_size_MHz": 41.4, "highest_NQR_line_MHz": 6.64}}}, "ground_state": {"method": "r²SCAN", "program": "dft", "energy_above_hull_meV_per_atom": 50, "magnetic_order": "none"}, "notes_on_the_results": {"notes": ["By Löwdin's projections, Nb's d orbitals hold 4.41 electrons, and dxy + dx²−y² − (dxz + dyz)/2 − dz² is −0.08, with z along the axis of Vzz. These counts move charge from anions to cations, so they compare only between sites with like neighbours, and to about 0.03 electron. A positive imbalance makes Vzz more positive, but uneven p orbitals, which aren't counted, often outweigh it.", "At Hf, Ge1 and Ge2, a coarser mesh of k-points may change the gradient by up to a quarter, or by 0.04 × 10²¹ V/m² where it is small.", "Where the asymmetry is near 1, Vzz's sign and axis say little."]}, "run_times": {"this_property": ["r²SCAN single point with electric field gradients, 2 runs (9 atoms): 23 s (1,521 k-points) and 41 s (2,560 k-points) on 16 vCPUs (AMD EPYC).", "r²SCAN single point (9 atoms, 600 k-points): 56 s on 4 vCPUs (AMD EPYC).", "Together these used 21 vCPU-minutes."]}}